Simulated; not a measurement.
{"formula": "GaAl7", "space_group": "Fm-3m", "property": "relaxed structure and formation energy", "method": {"name": "r²SCAN", "program": "dft", "known_error": "On alloys and other crystals with few anions or none in our tests, it missed measured formation enthalpies by 0.05 eV per atom and volumes by 1.5% on average. Its competing phases and elements may have used any of our builds. Put on one zero, their energies agreed within 0.13 meV per atom in nine of ten, but about one magnetic run in fifty ended in another state."}, "notes": ["A learned potential took the relaxation's first steps, and DFT finished it. No distortion of lower symmetry was looked for, except any that an order of spins or orbitals brings, so the crystal may be unstable against one.", "The hull is built from a list of measured and predicted phases of these elements, in the same method. Most of those were relaxed by a learned potential and then loosely by DFT, which in a few left the potential's cell as it was.", "The states at the Fermi level are averaged over about 0.1 eV.", "A label such as Al1 counts that element's sites, in the structure's order.", "The formation energy is relative to α-Ga and fcc Al.", "Our list of phases has no other structure of this formula, so none was compared."], "structure": {"cell": {"a": 7.998}, "sites": [["Ga", "4a", 0, 0, 0], ["Al", "4b", 0.5, 0.5, 0.5], ["Al", "24d", 0, 0.25, 0.25]], "relaxed_in": "r²SCAN", "before_relaxation": {"source": "a calculated one from the Alexandria database", "space_group": "Fm-3m", "cell": {"a": 8.114}, "sites": [["Ga", "4a", 0, 0, 0], ["Al", "4b", 0.5, 0.5, 0.5], ["Al", "24d", 0, 0.25, 0.25]]}}, "values": {"formation_energy_eV_per_atom": 0.029, "energy_above_hull_meV_per_atom": 29, "cohesive_energy_eV_per_atom": 3.47, "band_gap_eV": 0.0, "states_at_fermi_level_per_eV_per_atom": 0.41, "unenhanced_sommerfeld_coefficient_mJ_per_K2_per_mol_of_atoms": 0.97, "density_g_per_cm3": 3.36, "volume_Å3_per_atom": 15.99, "magnetic_order": "none", "dimensions_of_bonding": 3, "is_polar": false, "nearest_neighbours_Å": {"Al–Al": 2.83, "Ga–Al": 2.83}, "neighbours": {"Ga": "12 Al at 2.83 Å [cuboctahedron]", "Al1": "12 Al at 2.83 Å [cuboctahedron]", "Al2": "2 Ga at 2.83 Å and 10 Al at 2.83 Å [cuboctahedron]"}, "lowest_mixture_of_other_formulas": [{"formula": "Al", "share_of_atoms": 0.875}, {"formula": "Ga", "share_of_atoms": 0.125}], "energy_above_that_mixture_meV_per_atom": 29}, "notes_on_the_results": {"notes": ["The relaxed crystal is itself among the listed phases, one from Alexandria.", "No moments survive from a start with parallel spins."]}, "run_times": {"relaxation_and_ground_state": ["The learned potential PET-MAD, first guess at the structure, which DFT may not use (8 atoms): 9 s on 4 vCPUs (AMD EPYC).", "r²SCAN single point, 4 runs (8 atoms): from 6 s (4×4×4 k-mesh, spin-polarised) to 6 s (7×7×7 k-mesh, light settings) on 4 vCPUs (AMD EPYC), summing to 24 s.", "r²SCAN relaxation (8 atoms, 7×7×7 k-mesh, 4 steps): 8 s on 4 vCPUs (AMD EPYC).", "r²SCAN single point with band energies (8 atoms, 7×7×7 k-mesh, bands at 72 k-points): 8 s on 4 vCPUs (AMD EPYC).", "Together these used 3.3 vCPU-minutes."]}}